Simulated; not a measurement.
{"formula": "Mg4Ir2GeSi", "space_group": "P-6m2", "property": "optical response and colour of a metal", "method": {"name": "r²SCAN", "program": "dft", "known_error": "In our tests on 21 metals, its reflectance near 633 nm missed the measured one by 4 percentage points in the median, but by 19 to 28 in copper, TiN and AuAl₂, and in an earlier test by 38 in VN."}, "notes": ["The spectrum is that of independent particles, without local fields or spin–orbit coupling. The free electrons' damping isn't calculated, but taken as 0.1 eV. The transitions between bands are smeared by 0.1 eV, and their lifetimes, which would smooth peaks and dips, are left out.", "The lowest plasmon is taken as the first energy at which ε₁ rises through zero with an ε₂ under 2, or under 5 if that zero is sharp. The strongest peak of energy loss can lie far higher. Over 8 eV ε₁ often grazes zero, so the plasmon can be many eV wide, and another zero could have counted. Its energy hasn't been tested against measurement."], "structure": {"cell": {"a": 4.219, "c": 8.79}, "sites": [["Mg", "2g", 0, 0, 0.3346], ["Mg", "2h", "1/3", "2/3", 0.1685], ["Ir", "1a", 0, 0, 0], ["Ir", "1d", "1/3", "2/3", 0.5], ["Ge", "1e", "2/3", "1/3", 0], ["Si", "1f", "2/3", "1/3", 0.5]], "relaxed_in": "r²SCAN", "starting_structure": "a calculated one from the Open Quantum Materials Database"}, "values": {"unscreened_plasma_energy_of_free_electrons_eV": 5.12, "least_unscreened_plasma_energy_over_polarisations_eV": 1.03, "polarisation_of_plasmon_and_onset": "across c", "lowest_plasmon_eV": 17.36, "interband_onset_eV": null, "reflectance_percent": {"450 nm": 50, "550 nm": 50, "633 nm": 50, "650 nm": 49}, "permittivity_at_633_nm": {"ε1": 2.2, "ε2": 13}, "interband_ε2": {"0.5 eV": 1.8, "0.75 eV": 1.3, "1 eV": 11, "1.25 eV": 16, "1.5 eV": 15, "2 eV": 13, "3 eV": 8.5, "5 eV": 9.7}, "colour_CIELAB": {"L*": 76, "a*": 0, "b*": 0, "C*": 0}, "sunlight_absorbed_by_an_opaque_piece_percent": 48, "daylight_through_a_10_nm_film_percent": 29, "width_of_hyperbolic_range_eV": 0.48, "absorption_of_a_small_sphere_in_water_um2_per_um3": {"400 to 700 nm": 17, "700 to 1350 nm": 4.7}, "mean_interband_ε2_from_800_to_2500_nm": 9.5}, "ground_state": {"method": "r²SCAN", "program": "dft", "energy_above_hull_meV_per_atom": 5, "magnetic_order": "none"}, "notes_on_the_results": {"notes": ["A reflectance is a flat surface's at normal incidence, and the colour is that of its mirror reflection in daylight. They and ε are means over polarisations. The film is free-standing, and the sunlight is AM1.5G. The sphere is far smaller than the wavelength, and a value for a range is a mean over photon energy.", "The crystal is so anisotropic that the film is calculated from the whole tensor of ε, and not from its mean. The film's value is the daylight that passes through flat grains which are much wider than the wavelength, averaged over all their orientations, for unpolarised light that falls face on. A single crystal 10 nm thick would pass 24 to 35%, depending on its orientation. A film whose grains are far smaller than its thickness would pass 30%, by Bruggeman's effective medium. We haven't tested either model of the grains against a measured film, and grains of a size between them can give a value outside both.", "The free electrons' plasma energy is 5.12 eV (6.2 across c and 1.0 along c). The plasmon is given for light polarised across c, where the crystal conducts best. That polarisation's ε₁ first rises through zero at 3.52 eV, but with an ε₂ of 4.5 that is too damped to count as a plasmon. With such a loss a zero counts only if its width is under a fifth of its energy, and this one's width is 1.11 eV. The lowest zero that is sharp, or has little loss, is the plasmon at 17.36 eV.", "Up to 8 eV, the mean ε₂ of the transitions between bands has local peaks of 18 at 1.4 eV and 13 at 4.6 eV. For light polarised across c, the ε₂ of the transitions between bands is already over 1 at 0.3 eV, the lowest energy that is looked at, so no onset is given. A clear window, in which it stays under 1 just above the plasmon, is looked for only where the plasmon lies under 5 eV.", "At 633 nm, by axis, ε is −4.0 + 18i across c and 15 + 4.4i along c. Depending on the polarisation, it reflects 57% across c and 36% along c, a contrast of 21 points.", "Between 0.5 and 5 eV, a small sphere of it in water absorbs with its most prominent peak at 3.33 eV, where its cross-section for each volume is 46 μm² per μm³ and ε is −1.6 + 5.0i for the polarisation that absorbs most. The sphere's plasmon needs ε₁ near −3.5 and a small ε₂.", "From 0.42 eV to 0.90 eV the crystal is hyperbolic: ε₁ is negative for one polarisation and positive for another, and in both larger in size than ε₂. The loss matters least at 0.64 eV, where ε is −70 + 15i across c and 8.0 + 0.57i along c. Its lower end is set by the positive ε₁, and just beyond it ε is 2.1 + 2.5i along c. Its upper end is set by the negative ε₁, and just beyond it ε is −14 + 15i across c."]}, "run_times": {"this_property": ["r²SCAN single point with independent-particle optics (8 atoms, 500 k-points, 98 bands, k·p interpolation between the k-points): 61 s on 4 vCPUs (AMD EPYC)."]}}